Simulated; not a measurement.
{"formula": "Ca2Rh2GaSn3", "space_group": "Cm", "property": "relaxed structure and formation energy", "method": {"name": "r²SCAN", "program": "dft", "known_error": "On alloys and other crystals with few anions or none in our tests, it missed measured formation enthalpies by 0.05 eV per atom and volumes by 1.5% on average. Its competing phases and elements may have used any of our builds. Put on one zero, their energies agreed within 0.13 meV per atom in nine of ten, but about one magnetic run in fifty ended in another state."}, "notes": ["A learned potential took the relaxation's first steps, and DFT finished it. No distortion of lower symmetry was looked for, except any that an order of spins or orbitals brings, so the crystal may be unstable against one.", "The values with spin–orbit coupling rest on a further run, with no atom moved. All the others leave it out.", "The hull is built from a list of measured and predicted phases of these elements, in the same method. Most of those were relaxed by a learned potential and then loosely by DFT, which in a few left the potential's cell as it was.", "In our tests the cohesive energies of 22 transition metals missed by 0.4 eV per atom on average, and a compound carries its elements' errors in proportion.", "The states at the Fermi level are averaged over about 0.1 eV.", "A label such as Ca1 counts that element's sites, in the structure's order.", "The formation energy is relative to fcc Ca, fcc Rh, α-Ga and grey Sn.", "Our list of phases has no other structure of this formula, so none was compared.", "r²SCAN puts grey tin, the reference for Sn, about 0.1 eV per atom too far below white tin, the metal (against the real difference in Mehl et al., arXiv:2010.07168). So a metal's formation energy can be about 0.1 eV too high for each Sn atom, as our fit to measured intermetallics also finds, with a wide scatter. That changes its energy above the hull only where elemental Sn is a competing phase."], "structure": {"cell": {"a": 10.775, "b": 4.329, "c": 7.339, "beta": 90.08}, "sites": [["Ca", "2a", 0, 0, 0], ["Ca", "2a", 0.1333, 0, 0.5223], ["Rh", "2a", 0.2722, 0, 0.9961], ["Rh", "2a", 0.8503, 0, 0.5076], ["Ga", "2a", 0.7223, 0, 0.808], ["Sn", "2a", 0.4163, 0, 0.3001], ["Sn", "2a", 0.4213, 0, 0.7066], ["Sn", "2a", 0.7069, 0, 0.2013]], "relaxed_in": "r²SCAN", "before_relaxation": {"source": "a calculated one from the Open Quantum Materials Database", "space_group": "Cm", "cell": {"a": 10.767, "b": 4.377, "c": 7.407, "beta": 90.26}, "sites": [["Ca", "2a", 0, 0, 0], ["Ca", "2a", 0.1396, 0, 0.5226], ["Rh", "2a", 0.2746, 0, 0.9928], ["Rh", "2a", 0.8552, 0, 0.5071], ["Ga", "2a", 0.7219, 0, 0.8058], ["Sn", "2a", 0.4209, 0, 0.2991], ["Sn", "2a", 0.4296, 0, 0.7062], ["Sn", "2a", 0.7082, 0, 0.2006]]}}, "values": {"formation_energy_eV_per_atom": -0.695, "energy_above_hull_meV_per_atom": 23, "cohesive_energy_eV_per_atom": 4.15, "band_gap_eV": 0.0, "states_at_fermi_level_per_eV_per_atom": 0.39, "unenhanced_sommerfeld_coefficient_mJ_per_K2_per_mol_of_atoms": 0.93, "density_g_per_cm3": 6.91, "volume_Å3_per_atom": 21.4, "magnetic_order": "none", "formation_energy_with_spin_orbit_eV_per_atom": -0.693, "band_gap_with_spin_orbit_eV": 0.0, "states_at_fermi_level_with_spin_orbit_per_eV_per_atom": 0.4, "dimensions_of_bonding": 3, "is_polar": true, "nearest_neighbours_Å": {"Rh–Ga": 2.6, "Rh–Sn": 2.67, "Ca–Rh": 2.93}, "neighbours": {"Ca1": "3 Rh (1 at 2.93 and 2 at 3.27 Å), 7 Sn at 3.17 to 3.49 Å, 3 Ga (1 at 3.31 and 2 at 3.52 Å) and 1 Ca at 3.79 Å", "Ca2": "3 Rh (1 at 3.05 and 2 at 3.19 Å), 2 Ga at 3.16 Å, 8 Sn at 3.30 to 3.58 Å and 1 Ca at 3.79 Å [1 more Rh at 3.78 Å]", "Rh1": "2 Ga at 2.62 Å, 4 Sn (1 at 2.67, 1 at 2.72 and 2 at 2.73 Å) and 3 Ca (1 at 2.93 and 2 at 3.27 Å)", "Rh2": "1 Ga at 2.60 Å, 5 Sn (2 at 2.72, 1 at 2.73 and 2 at 2.74 Å) and 3 Ca (1 at 3.05 and 2 at 3.19 Å)", "Ga": "3 Rh (1 at 2.60 and 2 at 2.62 Å), 4 Sn (1 at 2.89, 2 at 3.14 and 1 at 3.33 Å) and 5 Ca (2 at 3.16, 1 at 3.31 and 2 at 3.52 Å)", "Sn1": "3 Rh (1 at 2.72 and 2 at 2.74 Å), 4 Sn (1 at 2.98 and 3 at 3.21 Å) and 5 Ca (2 at 3.22, 1 at 3.46 and 2 at 3.58 Å)", "Sn2": "3 Rh (1 at 2.67 and 2 at 2.72 Å), 1 Sn at 2.98 Å, 3 Ga (2 at 3.14 and 1 at 3.33 Å) and 5 Ca (2 at 3.17, 1 at 3.38 and 2 at 3.43 Å)", "Sn3": "3 Rh at 2.73 Å, 1 Ga at 2.89 Å, 3 Sn at 3.21 Å and 5 Ca (2 at 3.30, 2 at 3.44 and 1 at 3.49 Å)"}, "lowest_mixture_of_other_formulas": [{"formula": "CaRhSn2", "space_group": "Cmcm", "share_of_atoms": 0.5, "formation_energy_eV_per_atom": -0.697, "structure_is_from": "the Materials Project"}, {"formula": "CaSn", "space_group": "Cmcm", "share_of_atoms": 0.25, "formation_energy_eV_per_atom": -0.75, "structure_is_from": "the Materials Project"}, {"formula": "RhGa", "space_group": "Pm-3m", "share_of_atoms": 0.25, "formation_energy_eV_per_atom": -0.727, "structure_is_from": "the Materials Project"}], "energy_above_that_mixture_meV_per_atom": 23}, "notes_on_the_results": {"notes": ["No lower state came from starting with parallel or opposed spins."]}, "run_times": {"relaxation_and_ground_state": ["The learned potential PET-MAD, first guess at the structure, which DFT may not use (8 atoms): 18 s on 4 vCPUs (AMD EPYC).", "r²SCAN single point, 5 runs (8 atoms): from 15 s (225 k-points, light settings) to 19 s (240 k-points, light settings) on 4 vCPUs (AMD EPYC), summing to 84 s.", "r²SCAN single point, 8 runs: from 11 s (8 atoms, 225 k-points, spin-polarised, light settings) to 30 s (16 atoms, 120 k-points, spin-polarised, light settings) on 16 vCPUs (AMD EPYC), summing to 2.1 min.", "r²SCAN relaxation (8 atoms, 240 k-points, 6 steps): 20 s on 16 vCPUs (AMD EPYC).", "r²SCAN single point with band energies (8 atoms, 288 k-points, bands at 353 k-points): 18 s on 16 vCPUs (AMD EPYC).", "r²SCAN single point with density of states (8 atoms, 108 k-points, 864-point k-mesh for the density of states): 19 s on 16 vCPUs (AMD EPYC).", "r²SCAN+SOC single point with density of states (8 atoms, 108 k-points, 864-point k-mesh for the density of states): 54 s on 16 vCPUs (AMD EPYC).", "Together these used 71 vCPU-minutes."]}}